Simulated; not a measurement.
{"formula": "Cs3MoSe3", "space_group": "C2/m", "property": "spin–orbit splittings at the band edges", "method": {"name": "r²SCAN with spin–orbit coupling", "program": "dft", "known_error": "In our tests on 11 semiconductors with no atom heavier than tellurium, r²SCAN's split-off energies were typically 5% under the measured ones (in Carrier and Wei, arXiv:cond-mat/0403409), while its gaps are usually too narrow, and its spin splittings have had only one test against measurement (Sakano et al., arXiv:1205.3005)."}, "notes": ["The bands, and so the gap, were made self-consistent with spin–orbit coupling, with no atom moved.", "The crystal has an inversion, which with time reversal keeps every level twofold, so no band's spins are split.", "Coordinates of k are in the reciprocal axes of the conventional cell."], "caution": "The crystal's structure or ground state is in some doubt; see the notes after the results.", "values": {"r²SCAN_gap_without_the_coupling_eV": 1.06, "r²SCAN_gap_with_the_coupling_eV": 1.05, "valence_top_at": "zone-boundary point k = (0, 0, 0.5)", "conduction_bottom_at": "near k = (0.75, 0, −0.29)", "valence_spin_splitting_meV": 0, "valence_spin_splitting_coefficient_α_eV_Å": 0, "conduction_spin_splitting_meV": 0, "conduction_spin_splitting_coefficient_α_eV_Å": 0}, "structure": {"cell": {"a": 9.761, "b": 14.016, "c": 8.814, "beta": 117.09}, "sites": [["Cs", "4e", 0.25, 0.25, 0], ["Cs", "4h", 0, 0.1646, 0.5], ["Cs", "4i", 0.2719, 0, 0.3205], ["Mo", "4i", 0.4015, 0, 0.8663], ["Se", "4i", 0.156, 0, 0.8772], ["Se", "8j", 0.0854, 0.3578, 0.2856]], "relaxed_in": "r²SCAN+rVV10", "starting_structure": "a guess, made by putting other elements into another crystal's structure, and relaxing or resizing it with learned potentials"}, "ground_state": {"method": "r²SCAN+rVV10", "program": "dft", "energy_above_hull_meV_per_atom": 18, "magnetic_order": "none"}, "notes_on_the_results": {"notes": ["Without the coupling, neither edge is a threefold level that lies clear of the other bands, so no split-off energy is given.", "The remaining notes are on the crystal's structure and ground state.", "At its size, the gap in r²SCAN+rVV10 is typically 20 to 40% too narrow, by our tests, and can be under half the real one."]}, "run_times": {"this_property": ["r²SCAN single point (14 atoms, 3×3×3 k-mesh): 16 s on 4 vCPUs (Intel Xeon).", "r²SCAN single point (14 atoms, 84 k-points): 22 s on 16 vCPUs (Intel Xeon).", "r²SCAN single point with band energies, 3 runs (14 atoms, 3×3×3 k-mesh): from 8 s (bands at 51 k-points) to 24 s (bands at 49 k-points) on 16 vCPUs, summing to 42 s.", "r²SCAN+SOC single point with band energies (14 atoms, 3×3×3 k-mesh, with a search for the band edges over many further k-points): 39 s on 16 vCPUs (Intel Xeon).", "Together these used 29 vCPU-minutes."]}}